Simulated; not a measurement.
{"property": "core-level binding energies and their shifts (XPS)", "surface": "α-cristobalite SiO₂(101) with 4.9 single silanols per nm²", "species": "What this step leaves on the surface.", "step": "Co-reactant's ligand exchange, on α-cristobalite SiO₂(101) with 4.9 single silanols per nm²: first HfCp(NMe₂)₃ binds at O–H and loses NMe₂ as HNMe₂; and in this step N₂H₄ replaces the grafted group's NMe₂ with NHNH₂, releasing HNMe₂", "equation": "O–Hf(C₅H₅)(NMe₂)₂* + N₂H₄ → O–Hf(C₅H₅)(NMe₂)(NHNH₂)* + HNMe₂", "notation": "A star marks what is bound to the surface. The atoms before a grafted atom count the surface's hydrogens that its ligands have taken, and it may be bonded to more. Cp is cyclopentadienyl and NMe₂ is dimethylamido.", "molecules": ["HfCp(NMe₂)₃, (cyclopentadienyl)tris(dimethylamido)hafnium", "N₂H₄, hydrazine", "HNMe₂, dimethylamine"], "structure_from": "r²SCAN+rVV10 in our DFT code relaxed it, after a search with a learned potential. In that functional the step's energy is -0.45 eV, where a negative one is downhill. That doesn't show that the step occurs, and the product may have lower forms.", "series": ["Core levels after a step on several surfaces: first HfCp(NMe₂)₃ binds at X–H and loses NMe₂ as HNMe₂; and in this step N₂H₄ replaces the grafted group's NMe₂ with NHNH₂, releasing HNMe₂, changing the surface", "Core levels after a step on α-cristobalite SiO₂(101) with 4.9 single silanols per nm²: first M(C₅H₅)(NMe₂)₃ binds at O–H and loses NMe₂ as HNMe₂; and in this step N₂H₄ replaces the grafted group's NMe₂ with NHNH₂, releasing HNMe₂, changing the central atom M", "Core levels after a step on α-cristobalite SiO₂(101) with 4.9 single silanols per nm²: first a precursor of Hf binds at O–H and loses NMe₂ as HNMe₂; and in this step N₂H₄ replaces the grafted group's NMe₂ with NHNH₂, releasing HNMe₂, changing the rest of the precursor", "Core levels after a step on α-cristobalite SiO₂(101) with 4.9 single silanols per nm²: first HfCp(NMe₂)₃ binds at O–H and loses NMe₂ as HNMe₂; and in this step HY replaces the grafted group's NMe₂ with Y, releasing HNMe₂, changing the molecule HY"], "slab": "The slab was cut from the bulk crystal, with two sheets of tetrahedra. Its lowest layers are held at the bulk's places, and their cut bonds are capped with H. Its top was annealed with the learned potential PET-MAD-S 1.6, and r²SCAN+rVV10 then chose among several forms. Here its cell has 64 O, 32 Si, 29 H, Hf, 7 C and 3 N in all, on 1.63 nm², which makes 0.61 of the added species per nm².", "definition": "A binding energy is the energy that takes one electron out of that atom's core shell, with the other electrons relaxed and the nuclei held, as in the main line of an X-ray photoelectron spectrum (XPS). It counts from the clean face's vacuum level, with the substrate's own lines held where they are on the clean face, as spectra are aligned in practice. A measured spectrum counts from the sample's Fermi level, and so lies several eV lower, so it's the distances between the lines here, the substrate's included, that compare with one. A shift is this line less the other, so that a positive one is a higher binding energy. Its initial-state part is the change in the depth of the shell's Kohn–Sham level without a hole, and its final-state part is the rest, which is negative where the hole is better screened. Satellites, multiplets and vibrations are left out.", "method": "Plane-wave PAW DFT in VASP 6.6.1, in r²SCAN, HSE06 and PBEsol, all on that one structure, with a cutoff of 450 eV, real-space projectors, Gaussian smearing of 0.05 eV, the Γ point, and the Coulomb kernel cut off across the vacuum. The PAW files are O, Si_GW, H, Hf_sv_GW, C and N_GW. Each energy is the difference of two self-consistent total energies, with and without the hole (ΔSCF). The hole is spherical and has no spin, and the rest of the core is frozen. The runs have no spin. The electron leaves the slab. Our own classical correction turns the thin slab, with a hole in every cell, into a thick solid with one hole. It treats the hole as a charge in a layered dielectric (after Komsa and Pasquarello, Phys. Rev. Lett. 110, 095505, 2013), whose permittivity is the slab's own answer to a field in r²SCAN. With a hole the bands' fillings are held, with few or no empty bands, so VASP's warnings of too few bands and of their order are expected. The energy is minimised until a step gains under 3 meV, or for at most 16 steps (twice, if those still gain over 30), in PBEsol from the ground state's orbitals, and then in each other functional from the last one's. That aims at the state which grows out of the ground state, though where the hole pulls an empty level down, electrons can drift into it. Charges are Bader's, from critic2, and count the hole's own. They're only a rough guide to a shift, since a hole makes its atom's basin swell, and the border between two atoms of one element moves easily. So a species' gain of Bader electrons overstates what the hole draws from the slab, most of all where its atom is bonded to the surface. A bond here is a distance within about 0.4 Å of the sum of two covalent radii.", "scale": "The calculation gives only differences, so each functional is made to match one measured line of each element, which no shift depends on: Hf 4f7/2 at 14.2 eV from the Fermi level in hafnium (as given by the X-Ray Data Booklet), with HSE06 made to match r²SCAN on HfCl4 gas instead; N 1s at 405.52 eV in NH3 gas (as given by Jana and Herbert, 2023); C 1s at 290.84 eV in CH4 gas (as given by Wang and Chong, 2025); O 1s at 539.9 eV in H2O gas (as given by Ozaki et al., 2016); Si 2p3/2 at 107.1 eV in SiH4 gas (our estimate from the 107.3 eV that Ozaki et al., 2016 give for Si 2p, which we take for the doublet's centre). ", "known_errors": "Our lab check was on OH, water and small molecules on oxides, half of them on TiO₂. r²SCAN missed 14 measured shifts between two lines of one element in one sample by 0.30 eV on average, or 11% of their mean size (HSE06 by 0.31 eV and PBEsol by 0.29 eV), and by 1.1 at most, and had the right sign in 14 of the 14 of 0.2 eV or more. It missed 4 distances between lines of unlike elements by 0.34 eV on average, or 0.16% (HSE06 by 0.26 eV and PBEsol by 0.53 eV), and by 0.5 at most. That met our own marks. It had no case like this one, with such a species on this sort of substrate, so these values' errors may be larger. A transition metal's own line in a compound is less sure: r²SCAN missed 6 measured shifts of Ti, Cr, Fe and Co between gases by 0.45 eV on average, or 18% (HSE06 by 0.30 eV). The scale of Hf is set in a metallic crystal, and carries over to other materials less well. On such scales r²SCAN's binding energies of gases were off from measurements by -0.1 to +0.1 eV for Sn, -1.2 to -0.3 eV for Ti, -1.1 to -0.3 eV for Cr, +0.3 to +0.4 eV for Fe and +0.2 to +0.9 eV for Co (at most 0.3%), and no other element was tested. A distance between such a line and another element's has that error too, and shifts between like compounds should be surer. On the molecules by which we chose the PAW files, r²SCAN's shifts differed on average from those of all-electron PySCF, whose whole core relaxes, by 0.04 eV for Hf (2%; 3 molecules; 0.25 eV in the final-state part alone), 0.04 eV for N (1%; 8 molecules; 0.02 eV in the final-state part alone), 0.05 eV for C (1%; 10 molecules; 0.03 eV in the final-state part alone), 0.03 eV for O (2%; 8 molecules; 0.05 eV in the final-state part alone) and 0.18 eV for Si (7%; 6 molecules; 0.11 eV in the final-state part alone). In tests on a few insulators and semiconductors, a line moved by 0.03 eV on average and 0.16 at most with the holes twice as far apart, at the same coverage (21 holes, in PBEsol); by 0.03 eV on average and 0.10 at most with a thicker slab (9 holes, in PBEsol); by 0.01 eV on average and 0.08 at most with a finer k-mesh (15 holes, in PBEsol); by 0.03 eV on average and 0.13 at most with a cutoff of 600 eV and exact projectors (9 holes, in r²SCAN). Between our thin slabs of one compound, the distance of the substrate's own lines from each other varies by up to about 0.4 eV (0.7 in SrTiO₃). No shift of a surface species from a free molecule was checked against measurements, and such a one also has the error of the face's vacuum level. The lines are for this coverage, and include the field of the species in the other cells. In three PBEsol tests outside metals, a quarter of the coverage moved a line by 0.14 to 0.37 eV, or 14 to 27% of the species' change to the vacuum level. A line also depends on its structure: bonds 0.02 Å shorter moved one molecule's Hf 4f by 0.22 eV.", "substrate": {"about": "Its own lines are of a hole on one atom near the clean slab's middle, which is only 4 Å under its outermost atoms, moved by their initial-state shifts to the mean of that element's atoms there.", "binding_energy_eV": {"Si 2p3/2": {"r²SCAN": 108.64, "HSE06": 108.69, "PBEsol": 108.4}, "O 1s": {"r²SCAN": 537.97, "HSE06": 537.95, "PBEsol": 537.94}}, "electronic_permittivity_in_the_slab's_middle_in_r²SCAN": 2.2, "change_of_the_vacuum_level_from_the_clean_face's_in_r²SCAN_eV": -1.02}, "lines": [{"line": "Hf 4f7/2", "atom": "Hf1", "which_is": "Hf in C7H14HfN3, bonded to 3 N and 5 C, and to O of the surface", "atoms_like_it_with_itself": 1, "bond_lengths_ang": {"N": [2.07, 2.09, 2.31], "C": [2.49, 2.5, 2.51, 2.53, 2.53], "surface O": [1.97]}, "height_over_the_clean_face's_outermost_heavy_atom_ang": 1.5, "binding_energy_eV": {"r²SCAN": 21.67, "HSE06": 21.61, "PBEsol": 21.34}, "shifts": [{"from": "free HfCp(NMe2)3's Hf bonded to 3 N and 5 C", "eV": {"r²SCAN": 1.22, "HSE06": 1.22, "PBEsol": 1.17}, "initial-state_part_in_r²SCAN_eV": 1.58, "final-state_part_in_r²SCAN_eV": -0.36}], "in_r²SCAN": {"bader_charge_without_and_with_the_hole_e": [2.37, 2.37], "species'_gain_of_bader_electrons_with_the_hole": 0.21, "correction_for_the_hole's_images_already_included_eV": 2.23}}, {"line": "N 1s", "atom": "N2", "which_is": "N in C7H14HfN3, bonded to H, N and Hf", "atoms_like_it_with_itself": 1, "bond_lengths_ang": {"H": [1.02], "N": [1.44], "Hf": [2.07]}, "hydrogen_bonds": ["accepted from O, 1.69 Å from the H", "donated to O, 2.15 Å from the H"], "height_over_the_clean_face's_outermost_heavy_atom_ang": 1.2, "binding_energy_eV": {"r²SCAN": 404.56, "HSE06": 404.62, "PBEsol": 404.66}, "shifts": [{"from": "free N2H4's N bonded to 2 H and N", "eV": {"r²SCAN": -1.39, "HSE06": -1.38, "PBEsol": -1.34}, "initial-state_part_in_r²SCAN_eV": 0.74, "final-state_part_in_r²SCAN_eV": -2.13}], "in_r²SCAN": {"bader_charge_without_and_with_the_hole_e": [-0.94, -0.89], "species'_gain_of_bader_electrons_with_the_hole": 0.15, "correction_for_the_hole's_images_already_included_eV": 2.21}}, {"line": "C 1s", "atom": "C3", "which_is": "C in C7H14HfN3, bonded to H, 2 C and Hf", "atoms_like_it_with_itself": 5, "bond_lengths_ang": {"H": [1.08], "C": [1.41, 1.42], "Hf": [2.53]}, "height_over_the_clean_face's_outermost_heavy_atom_ang": 2.1, "binding_energy_eV": {"r²SCAN": 290.52, "HSE06": 290.63, "PBEsol": 290.54}, "shifts": [{"from": "free HfCp(NMe2)3's C bonded to H, 2 C and Hf", "eV": {"r²SCAN": 0.59, "HSE06": 0.59, "PBEsol": 0.55}, "initial-state_part_in_r²SCAN_eV": 1.07, "final-state_part_in_r²SCAN_eV": -0.48}], "in_r²SCAN": {"bader_charge_without_and_with_the_hole_e": [-0.2, -1.27], "species'_gain_of_bader_electrons_with_the_hole": 0.1, "range_of_the_like_atoms'_initial-state_shifts_from_this_one_eV": [-0.09, 0.09], "correction_for_the_hole's_images_already_included_eV": 2.27}}, {"line": "N 1s", "atom": "N4", "which_is": "N in C7H14HfN3, bonded to 2 C and Hf", "atoms_like_it_with_itself": 1, "bond_lengths_ang": {"C": [1.46, 1.46], "Hf": [2.09]}, "hydrogen_bonds": ["accepted from O, 1.90 Å from the H"], "height_over_the_clean_face's_outermost_heavy_atom_ang": 2.1, "binding_energy_eV": {"r²SCAN": 403.56, "HSE06": 403.6, "PBEsol": 403.74}, "shifts": [{"from": "free HfCp(NMe2)3's N bonded to 2 C and Hf (the mean of 3 such atoms, at 402.88 eV in r²SCAN, which lie from 402.71 to 402.98)", "eV": {"r²SCAN": 0.69, "HSE06": 0.72, "PBEsol": 0.66}, "initial-state_part_in_r²SCAN_eV": 1.19, "final-state_part_in_r²SCAN_eV": -0.5}], "in_r²SCAN": {"bader_charge_without_and_with_the_hole_e": [-1.29, -1.21], "species'_gain_of_bader_electrons_with_the_hole": 0.13, "correction_for_the_hole's_images_already_included_eV": 2.26}}, {"line": "N 1s", "atom": "N5", "which_is": "N in C7H14HfN3, bonded to 2 H, N and Hf", "atoms_like_it_with_itself": 1, "bond_lengths_ang": {"H": [1.01, 1.02], "N": [1.44], "Hf": [2.31]}, "height_over_the_clean_face's_outermost_heavy_atom_ang": 2.5, "binding_energy_eV": {"r²SCAN": 406.76, "HSE06": 406.8, "PBEsol": 406.76}, "shifts": [{"from": "free N2H4's N bonded to 2 H and N", "eV": {"r²SCAN": 0.8, "HSE06": 0.8, "PBEsol": 0.76}, "initial-state_part_in_r²SCAN_eV": 2.41, "final-state_part_in_r²SCAN_eV": -1.61}], "in_r²SCAN": {"bader_charge_without_and_with_the_hole_e": [-0.91, -1.0], "species'_gain_of_bader_electrons_with_the_hole": 0.12, "correction_for_the_hole's_images_already_included_eV": 2.27}}, {"line": "C 1s", "atom": "C6", "which_is": "C in C7H14HfN3, bonded to 3 H and N", "atoms_like_it_with_itself": 2, "bond_lengths_ang": {"H": [1.09, 1.1, 1.1], "N": [1.46]}, "height_over_the_clean_face's_outermost_heavy_atom_ang": 2.2, "binding_energy_eV": {"r²SCAN": 291.14, "HSE06": 291.17, "PBEsol": 291.09}, "shifts": [{"from": "free HfCp(NMe2)3's C bonded to 3 H and N", "eV": {"r²SCAN": 0.39, "HSE06": 0.4, "PBEsol": 0.36}, "initial-state_part_in_r²SCAN_eV": 0.92, "final-state_part_in_r²SCAN_eV": -0.53}], "in_r²SCAN": {"bader_charge_without_and_with_the_hole_e": [0.34, -0.78], "species'_gain_of_bader_electrons_with_the_hole": 0.09, "correction_for_the_hole's_images_already_included_eV": 2.27}}, {"line": "O 1s", "atom": "O7", "which_is": "surface O bonded to Si, and to Hf of the species", "atoms_like_it_with_itself": 1, "bond_lengths_ang": {"Si": [1.6], "species Hf": [1.97]}, "height_over_the_clean_face's_outermost_heavy_atom_ang": -0.4, "binding_energy_eV": {"r²SCAN": 536.49, "HSE06": 536.46, "PBEsol": 536.53}, "shifts": [{"from": "the substrate's own line", "eV": {"r²SCAN": -1.48, "HSE06": -1.49, "PBEsol": -1.41}, "initial-state_part_in_r²SCAN_eV": -0.75, "final-state_part_in_r²SCAN_eV": -0.73}], "in_r²SCAN": {"bader_charge_without_and_with_the_hole_e": [-1.47, -0.84], "correction_for_the_hole's_images_already_included_eV": 2.11}}], "agreement_of_the_functionals": {"shifts_whose_sign_they_agree_on": 7, "shifts_whose_sign_they_disagree_on": 0, "their_mean_span": "0.05 eV, or 6% of the shifts' mean size"}, "clean_face's_top_atoms'_binding_energies_in_r²SCAN_eV": ["O bonded to H and Si, 0.3 Å deep: 538.52", "O bonded to 2 Si, 1.3 Å deep: 538.13", "O bonded to 2 Si, 1.9 Å deep: 538.04", "O bonded to 2 Si, 2.9 Å deep: 537.98"], "structure": {"about": "In Å, with z along the outward normal. The atoms with lines are numbered, and the rest of the species and the slab's nearest atoms follow.", "cell_ang": [[12.857, 0.0, 0.0], [-2.052, 12.692, 0.0], [0.0, 0.0, 23.0]], "atoms": ["Hf1 0.00 0.00 0.00", "N2 1.77 -1.01 -0.33", "C3 -1.06 -2.21 0.63", "N4 0.20 1.99 0.60", "N5 1.97 -0.62 1.04", "C6 1.55 2.53 0.73", "O7 -0.26 0.33 -1.93", "C -1.97 -1.52 -0.21", "C -0.95 -1.47 1.83", "C -1.78 -0.33 1.74", "C -2.42 -0.36 0.47", "H -2.27 -1.82 -1.21", "H -0.55 -3.12 0.38", "H -0.34 -1.73 2.68", "H -1.91 0.42 2.50", "H -3.11 0.37 0.08", "C -0.73 2.77 1.42", "H 1.91 2.48 1.77", "H 2.25 2.01 0.09", "H 1.57 3.59 0.43", "H -1.76 2.46 1.24", "H -0.66 3.83 1.17", "H -0.51 2.66 2.49", "H 2.23 -1.88 -0.58", "H 2.80 -0.04 1.16", "H 1.99 -1.40 1.68", "Si -0.28 -0.39 -3.35", "H 2.86 0.01 -1.13", "H -0.20 2.99 -0.96", "O 3.66 -3.01 -1.72", "O 3.59 0.66 -1.36", "O 0.35 0.62 -4.45", "O -0.59 3.76 -1.44", "H 4.56 -2.79 -1.45", "O -1.78 -0.86 -3.76", "O -4.23 -0.98 -2.80", "O 0.58 -1.77 -3.34", "H -2.66 3.47 -1.55", "Si -3.24 -0.19 -3.82", "Si 1.12 2.04 -4.36", "O -0.57 -4.12 -2.80", "O 2.27 2.05 -3.23", "O -3.15 -4.28 -3.25", "Si 3.65 1.28 -2.84", "O -3.09 1.36 -3.40", "Si 3.50 -3.59 -3.24", "O 0.09 3.23 -3.99", "O 1.95 -3.94 -3.51"]}, "run_times": ["the ground state of a slab in VASP, in PBEsol and then r²SCAN and then HSE06, with its answer to a field (136 atoms): 2,579 s on 16 vCPUs (AMD EPYC).", "a core hole of a slab in VASP, in PBEsol and then r²SCAN and then HSE06, 7 runs (136 atoms): 875 to 1,538 s each on 16 vCPUs (AMD EPYC, Intel Xeon)."]}